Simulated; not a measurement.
{"title": "Selective deposition: MoCl₅ [molybdenum pentachloride] on a layer of the inhibitor nPrCOOH [butanoic acid] on amorphous SiO₂ with 4.1 OH per nm²", "layer": {"each_molecule_binds_by": "nPrCOOH + OH* → C₄H₇O₂* + H₂O", "molecules_in_the_full_cell": 5, "molecules_per_nm2": 3.4, "note": "The layer is taken as given here, whether or not it would form and last at a process's temperature."}, "notation": "A star marks what is bound to the surface, and an inhibitor's group is written as its formula in square brackets.", "series": [{"series": "Selective deposition: MoCl₅ [molybdenum pentachloride] on a layer of nPrCOOH [butanoic acid] on each surface", "what_changes": "the surface"}, {"series": "Selective deposition: each precursor on a layer of nPrCOOH [butanoic acid] on amorphous SiO₂ with 4.1 OH per nm²", "what_changes": "the precursor"}, {"series": "Selective deposition: MoCl₅ [molybdenum pentachloride] on a layer of each inhibitor on amorphous SiO₂ with 4.1 OH per nm²", "what_changes": "the inhibitor"}], "method": {"slab": "The slab was cut from a glass that the learned potential PET-MAD-S 1.6 quenched from the melt, and that r²SCAN+rVV10 relaxed to zero stress. Its lower part is held, and the cut bonds there are capped with H or OH. That potential chose which silanols to condense, and annealed the top, and r²SCAN+rVV10 then chose among several forms. Learned potentials proposed the layer's packing. For this record DFT relaxed all but the 34 held atoms of the slab's 156 (Si₂₉C₂₀H₄₂O₆₅), in a periodic cell of 12.05 by 12.04 Å at 91° (1.45 nm²) that is 30 Å high. Those atoms and that height are the full layer's.", "dft": "Plane-wave PAW DFT, with a cutoff of 540 eV (around which the plane waves fade out), the Γ point alone, Gaussian smearing of 0.01 eV and a dipole correction. Each gas is one molecule in a box, at the same cutoff. Structures were converged on r²SCAN+rVV10's own forces, to 0.05 eV/Å, or at worst 0.1, unless a doubt says otherwise, by our optimiser, in which a learned potential only chooses the next point. Each energy is then a single point with a search for lower electronic states, magnetic ones included. The values in HSE06-D3(BJ), optB88-vdW and rev-vdW-DF2 are such single points on r²SCAN+rVV10's structures, and not those methods' own minima or saddles.", "search": "The structures were proposed by the potential PET-MAD (PET-MAD-S 1.6, learned from r²SCAN without spin), with D3(BJ) added. For binding, the whole precursor was dropped on the layer from up to 32 starts, and the lowest were briefly annealed with the layer. A reaction's own start counts as bound too, unless the potential's way in to it has a hump that would hinder it. A lower start behind such a hump is noted, or listed as a reaction if it binds by over 1.8 eV. Each search's energies count from the lowest, in DFT, of a few forms of the layer alone, among them any lower one that it had itself made. These reactions were searched, unless a note says otherwise: the sort that is fastest on the clean face and up to two others, at the roomiest places that the layer leaves, and the likeliest of a few sorts of attack on the inhibitor. For each, the precursor was lowered into the layer from up to 32 starts, held with its bonds half made, and annealed. The lowest structures were climbed to saddles, or scanned along those bonds. Where the top was low, the precursor was also drawn back out by stages, to look for a higher point on its way in. DFT then converged the best path's top and its products, but didn't follow the path between them. A saddle has a negative curvature in DFT along the reacting bonds, and may have soft unstable motions besides. Where none was reached, the top is a structure that springs held, without the springs' energy, which can lie above or below the true saddle. Where the way in has a top too, the values are for the one whose free energy at 500 K is estimated to be higher, and each rate takes whichever is higher by its own method and temperature. A second learned potential also annealed some of the best structures, and its structure is used where DFT found that clearly lower. Where that had lowered a saddle much, its products were also relaxed from there, and are given if they're clearly lower. A lower pose or path, or another reaction altogether, may exist.", "states": "All of these are r²SCAN+rVV10's, unless a key names another method. An atom's number is its place in the cell, and a bonded neighbour is any atom within about 1.3 times the sum of the covalent radii, which at a saddle can be a mere contact. Energies count from the surface before the step, with any arriving gas far away. Atoms' moments are Hirshfeld's. A slab's gap and edges are those of the whole thin slab at its k-points, surface states and underside included, so they aren't the material's own. The dipole is the whole cell's, and is positive where its positive end is on top. The room above a site is the mean distance to the inhibitors' nearest heavy atom from points 1.5, 3 and 4.5 Å above it, each counted up to 6 Å. Positions are those of the precursor and the atoms that hold it, with the vacuum along +z.", "rates": "Rates are by transition-state theory, from each named method's energies on r²SCAN+rVV10's structures, with a value for each temperature. The spread is the range of the methods' logarithms. rev-vdW-DF2 and optB88-vdW are close kin, so their agreement shows little. Gases are ideal, with their translation, rigid rotation, symmetry number and spin. Calculated vibrations are r²SCAN+rVV10's harmonic ones, of the whole molecule and of the surface's light atoms that it engages. A small imaginary one counts as real, and any under 50 cm⁻¹ is raised to that. Vibrations from the clean face are r²SCAN+rVV10's harmonic ones for the same sort of state without the inhibitor, so they leave out any entropy that crowding takes. Estimated vibrations come from a rule of ours, which turns a gas's rigid motions into soft vibrations and is fitted to calculated ones, so their prefactors are only typical ones. On 919 calculated states, most of them outside that fit, it misses the free energy's thermal part by 12% on average (about 13-fold in a rate at 280 °C), and by far more with bulky ligands, so it's shifted to match a like calculated state where there is one. Every site is taken to cover 0.2 nm², to match the calculated one, to ignore its neighbours and to trap each molecule that strikes it while it's empty. Desorption follows from that by detailed balance. “At once” marks a constant over kT/h, about 10¹³ s⁻¹, where this theory fails and no spread is given. A reaction's rate is how fast an unreacted site is converted for good, if that were its only reaction. A product can fall back until its by-product leaves, or until a further step uses it up, which is assumed to take a second. Only the time that a site spends unreacted is counted, so a rate can exceed that step's. The rate includes the wait for a molecule, so it can't exceed the collisions, and methods that all reach that limit may still differ on the barrier. Tunnelling, other conformers and a weakly bound molecule's free gliding are left out, so the spread isn't the whole error. These are single steps on an ideal face, and not rates of growth."}, "known_errors": ["This method's transition states missed our check against measurements: r²SCAN+rVV10 put 18 of 19, mostly of small molecules on silicon and metals, lower against the gas than experiments do, and was off by 0.38 eV on average (76% of their mean size, or 3.7 decades in a rate at 250 °C), and rev-vdW-DF2 by 0.30 eV (59%). A second check judged r²SCAN+rVV10's mean errors by pass marks that we fixed beforehand. Its measurements are mostly of small molecules, and its desorptions mostly of weakly bound ones, near 200 K. The 55 free-energy barriers to desorption from metals were 22% off, mostly too high, which passes, but is no better than guessing one value for all (rev-vdW-DF2 was 30% off, mostly too low, and misses). Without Au and Ag r²SCAN+rVV10's error is 32%, which would miss. The 31 on bare oxides and graphite were 18% off, which passes (rev-vdW-DF2 was 29% off, and misses). The 20 prefactors of desorption were 1.5 decades off, mostly too high, which only just passes, but is no better than guessing one value for all. The 16 free-energy barriers to a first reaction on metals were 26% off, mostly too low, which misses (rev-vdW-DF2 was 26% off, mostly too low, and misses). The 14 free-energy barriers to a layer's decomposition on metals were 51% off, mostly too high, which misses, and is no better than guessing one value for all (rev-vdW-DF2 was 50% off, and misses). The worst was four times too high, in a perfect layer that left its fragments no free site, and 3 more layers gave no value. The 10 chances that a precursor reacts at a collision were 4.2 decades off, too high in 8, which misses, and is no better than guessing one value for all (rev-vdW-DF2 was 4.0 decades off, too high in 8, and misses). About half of those references are our estimates from the dose that saturates a face, whereas the calculation is for its best site. The 12 chances that H₂ or CH₄ reacts at a collision with a metal were 1.6 decades off, too high in 12, which passes (rev-vdW-DF2 was 1.0 decades off, too high in 10, and passes). The 43 full layers' densities were 27% off, which misses. On metals the outcome was right for 42 of 43 molecules that react on heating, and 18 of 27 that leave whole, which misses. Another 5 of its slowest cases hadn't ended. No rate was checked for a precursor of Mo, Ru or Hf, on a native oxide, or for any precursor on a layer.", "The layer is one packing in a small periodic cell, on an ideal slab, and a missing molecule repeats in every cell. A real layer has a range of gaps, and boundaries and dirt, and can spread aside to make room. A co-reactant can also change it, as by hydrolysing a silane's remaining ligands. So these numbers don't say whether a real film grows. No barrier in a layer has been checked against a measurement.", "Forty cases on layers were searched again, from another seed and with twice the effort. In r²SCAN+rVV10, 76 bound states moved by 0.06 eV on average (5% of the binding), and three were lower by 0.2 to 0.9 eV. 126 reactions' tops moved by 0.15 eV (13% of their mean distance from the gas's level): 12 were lower by 0.2 to 1.3 eV, and 14 higher by 0.2 to 1.0. So the fastest rate at 250 °C moved over a hundredfold on 17 of 75 faces. Both searches share their potentials and their rules for sites, and can miss the same path.", "Outside the rates, energies are electronic ones, extrapolated to no smearing, with no zero-point, thermal or entropy terms and no spin–orbit coupling. They hold for this slab and coverage, and the slab's size wasn't varied for this case.", "These are calculated steps on ideal slabs, and no forecast of whether or where a film grows, even where the methods agree. A rule that we built on such steps called 22 of 50 published cases of selective deposition rightly (44%), where always saying “no selectivity” gets 25.", "The SiO₂ slab isn't in its lowest form. The values here count from the slab as it was prepared, unless they say otherwise."], "doubts": ["This is one patch of 1.5 nm² of one glass, whose sites differ from each other and from other patches'. It has strained small rings, and hollows about 5 Å deep."], "on_the_full_layer": {"the_layer_alone": {"room_above_the_roomiest_site_Å": 3.4, "gap_eV": {"r²SCAN+rVV10": 5.04, "HSE06-D3(BJ)": 6.45}, "band_edges_from_the_vacuum_eV": {"r²SCAN+rVV10": {"highest_filled": -6.74, "lowest_empty": -1.71}, "HSE06-D3(BJ)": {"highest_filled": -7.64, "lowest_empty": -1.19}}, "dipole_e_Å": -0.05}, "binding": {"value": {"quantity": "adsorption energy of the whole precursor, which is negative where it binds", "eV": {"r²SCAN+rVV10": -1.27, "HSE06-D3(BJ)": -1.32, "optB88-vdW": -1.43, "rev-vdW-DF2": -1.1}, "agreement": "The slab's 4 methods with dispersion agree on the sign, and span 0.33 eV, or 26% of r²SCAN+rVV10's value."}, "held_by": "bonding of its Mo to an inhibitor's O", "shortest_distances_Å": {"its Mo to an inhibitor's O": 2.24}, "height_of_its_Mo_above_the_undisturbed_layer's_highest_heavy_atom_Å": -1.9, "bader_charge_of_the_bound_molecule_e": -0.07}, "reactions": [{"sort": "exchange of its Cl with the face's O–H", "equation": "O–H* + MoCl₅ → O–MoCl₄* + HCl"}, {"sort": "an attack at the O that anchors the inhibitor, with a ligand going to the face's Si", "equation": "[C₄H₇O₂]* + MoCl₅ → Cl* + [C₄H₇O₂]MoCl₄", "outcome": "DFT converged a saddle. On the way in between the inhibitors, the potential found no hump that lay above both its own top of the reaction and a level 1.1 eV under the gas.", "doubts": ["Some of these results are doubtful; see the notes after them."], "values": [{"quantity": "energy of the saddle, from the layer and the gas apart", "eV": {"r²SCAN+rVV10": 0.63, "HSE06-D3(BJ)": 0.73, "optB88-vdW": 0.42, "rev-vdW-DF2": 0.78}, "agreement": "The slab's 4 methods with dispersion agree on the sign, and span 0.36 eV, or 57% of r²SCAN+rVV10's value."}, {"quantity": "barrier, from the bound precursor to the saddle", "eV": {"r²SCAN+rVV10": 1.9, "HSE06-D3(BJ)": 2.05, "optB88-vdW": 1.85, "rev-vdW-DF2": 1.88}, "agreement": "The slab's 4 methods with dispersion span 0.20 eV, or 11% of r²SCAN+rVV10's value."}, {"quantity": "reaction energy with all the products on the surface, from the layer and the gas apart", "eV": {"r²SCAN+rVV10": -1.0, "HSE06-D3(BJ)": -0.97, "optB88-vdW": -1.19, "rev-vdW-DF2": -0.88}, "agreement": "The slab's 4 methods with dispersion agree on the sign, and span 0.31 eV, or 31% of r²SCAN+rVV10's value."}, {"quantity": "reaction energy with its last product in the gas, from the layer and the gas apart", "eV": {"r²SCAN+rVV10": 0.03, "HSE06-D3(BJ)": 0.17, "optB88-vdW": 0.29, "rev-vdW-DF2": 0.08}, "agreement": "The slab's 4 methods with dispersion agree on the sign, and span 0.26 eV."}], "notes": ["HSE06-D3(BJ)'s values are less sure, since the program warned of the products on the surface and the molecule that leaves (dispersion reference change)."], "states": [{"state": "the reaction's top", "energy_eV": 0.63, "lengths_Å": {"Mo157–O109": 2.35, "Cl158–Si72": 2.35, "Mo157–Cl158": 2.55, "O109–Si72": 1.98}, "height_of_its_Mo_above_the_undisturbed_layer's_highest_heavy_atom_Å": -3.5, "bonded_neighbours_Å": {"Si72": "O90 1.61, O60 1.64, O70 1.67, O109 1.98, Cl158 2.35", "O109": "C108 1.32, Si72 1.98, Mo157 2.35", "Mo157": "O110 2.19, O109 2.35, Cl160 2.27, Cl159 2.28, Cl162 2.29, Cl161 2.29, Cl158 2.55", "Cl158": "Si72 2.35, Mo157 2.55"}, "bader_charges_e": {"Si72": 3.27, "O109": -1.29, "Mo157": 2.17, "Cl158": -0.61}, "moments_muB": {"cell": 1.0, "Mo157": 0.8}, "gap_eV": {"r²SCAN+rVV10": 0.71, "HSE06-D3(BJ)": 1.86}, "dipole_e_Å": -0.39}, {"state": "the products on the surface", "energy_eV": -1.0, "lengths_Å": {"Mo157–O109": 2.08, "Cl158–Si72": 2.03, "Mo157–Cl158": 4.31, "O109–Si72": 4.56}, "height_of_its_Mo_above_the_undisturbed_layer's_highest_heavy_atom_Å": -2.2, "bonded_neighbours_Å": {"Si72": "O90 1.61, O60 1.62, O70 1.62, Cl158 2.03", "O109": "C108 1.28, Mo157 2.08", "Mo157": "O109 2.08, O110 2.13, Cl161 2.23, Cl160 2.25, Cl159 2.30, Cl162 2.34, C108 2.51", "Cl158": "Si72 2.03"}, "bader_charges_e": {"Si72": 3.28, "O109": -1.15, "Mo157": 2.22, "Cl158": -0.78}, "moments_muB": {"cell": 1.0, "Mo157": 0.8}, "gap_eV": {"r²SCAN+rVV10": 0.73, "HSE06-D3(BJ)": 1.88}, "dipole_e_Å": -0.33}, {"state": "the surface without what leaves", "energy_eV": 0.03, "lengths_Å": {"Cl158–Si72": 2.04}, "bonded_neighbours_Å": {"Si72": "O90 1.61, O60 1.61, O70 1.63, Cl158 2.04", "Cl158": "Si72 2.04"}, "bader_charges_e": {"Si72": 3.28, "Cl158": -0.79}, "gap_eV": {"r²SCAN+rVV10": 5.25, "HSE06-D3(BJ)": 6.63}, "dipole_e_Å": 0.01}], "positions_Å": {"the reaction's top": "O60 7.84 5.95 13.16; O70 9.56 6.86 14.77; Si72 8.35 5.72 14.71; O90 9.06 4.28 14.76; C108 5.25 5.24 14.76; O109 6.47 5.38 15.24; O110 4.37 5.64 15.55; Mo157 5.63 6.43 17.17; Cl158 8.16 6.15 17.01; Cl159 5.83 8.13 15.66; Cl160 6.32 7.47 19.06; Cl161 3.52 7.07 17.81; Cl162 5.41 4.28 17.93"}, "notes_on_the_results": {"doubts": ["Its saddle wasn't followed down to the reactants and the products.", "Its saddle is so flat that the precursor's and the reacting atoms' vibrations show no unstable mode, so it may be only a shoulder."]}}], "not_searched": ["The clean face's reaction MoCl₅ → MoCl₄* + Cl* wasn't searched here."], "rates": {"celsius": [250, 400, 550], "gas_pressure_Pa": 10, "log10_collisions_with_a_site_per_second": [4.1, 4.1, 4.0], "the_whole_molecule": {"vibrations": "estimated", "entropy_of_adsorption_J_per_mol_K_at_400_C_and_1_bar": -186, "desorption": {"log10_prefactor_per_second_at_400_C": 17.6, "arrhenius_activation_energy_eV_at_400_C": {"r²SCAN+rVV10": 1.21, "rev-vdW-DF2": 1.04, "optB88-vdW": 1.37, "HSE06-D3(BJ)": 1.26}, "log10_rate_constant_per_second": {"r²SCAN+rVV10": [5.9, 8.5, 10.1], "rev-vdW-DF2": [7.5, 9.8, 11.2], "optB88-vdW": [4.3, 7.3, 9.2], "HSE06-D3(BJ)": [5.4, 8.1, 9.8], "spread": [3.2, 2.5, 2.0]}}, "log10_share_of_sites_taken_if_it_did_not_react": {"r²SCAN+rVV10": [-1.8, -4.4, -6.1], "rev-vdW-DF2": [-3.4, -5.7, -7.1], "optB88-vdW": [-0.4, -3.2, -5.1], "HSE06-D3(BJ)": [-1.2, -4.0, -5.8], "spread": [3.0, 2.5, 2.0]}}, "reactions": [{"equation": "O–H* + MoCl₅ → O–MoCl₄* + HCl"}, {"equation": "[C₄H₇O₂]* + MoCl₅ → Cl* + [C₄H₇O₂]MoCl₄, where the inhibitor's group is in square brackets", "vibrations": "estimated", "over_its_transition_state_from_the_bound_molecule": {"log10_prefactor_per_second_at_400_C": 13.2, "arrhenius_activation_energy_eV_at_400_C": {"r²SCAN+rVV10": 1.95, "rev-vdW-DF2": 1.94, "optB88-vdW": 1.91, "HSE06-D3(BJ)": 2.11}, "log10_rate_constant_per_second": {"r²SCAN+rVV10": [-5.6, -1.4, 1.2], "rev-vdW-DF2": [-5.5, -1.3, 1.3], "optB88-vdW": [-5.2, -1.1, 1.5], "HSE06-D3(BJ)": [-7.1, -2.6, 0.3], "spread": [1.9, 1.5, 1.2]}}, "log10_reverse_rate_constant_per_second": {"r²SCAN+rVV10": [-3.0, 0.6, 2.9], "rev-vdW-DF2": [-3.3, 0.4, 2.7], "optB88-vdW": [-2.9, 0.7, 3.0], "HSE06-D3(BJ)": [-3.7, 0.1, 2.5], "spread": [0.8, 0.6, 0.5]}, "desorption_of_its_by_product": {"log10_prefactor_per_second_at_400_C": 19.3, "arrhenius_activation_energy_eV_at_400_C": {"r²SCAN+rVV10": 0.97, "rev-vdW-DF2": 0.9, "optB88-vdW": 1.43, "HSE06-D3(BJ)": 1.07}, "log10_rate_constant_per_second": {"r²SCAN+rVV10": [10.0, 12.1, "at once"], "rev-vdW-DF2": [10.7, 12.6, "at once"], "optB88-vdW": [5.5, 8.6, 10.6], "HSE06-D3(BJ)": [8.9, 11.3, 12.7], "spread": [5.2, 4.0, null]}}, "log10_chance_that_a_colliding_molecule_reacts_before_it_leaves": {"r²SCAN+rVV10": [-11.5, -9.9, -8.9], "rev-vdW-DF2": [-13.0, -11.1, -9.8], "optB88-vdW": [-9.5, -8.4, -7.7], "HSE06-D3(BJ)": [-12.5, -10.7, -9.5], "spread": [3.5, 2.7, 2.1]}, "log10_rate_per_site_per_second_if_it_were_the_only_reaction": {"r²SCAN+rVV10": [-7.4, -5.9, -4.9], "rev-vdW-DF2": [-8.8, -7.0, -5.8], "optB88-vdW": [-5.6, -4.3, -3.6], "HSE06-D3(BJ)": [-8.4, -6.6, -5.5], "spread": [3.2, 2.7, 2.2]}}]}}, "on_the_layer_with_one_molecule_missing": {"the_layer_alone": {"room_above_the_roomiest_site_Å": 3.6, "gap_eV": {"r²SCAN+rVV10": 4.82, "HSE06-D3(BJ)": 6.23}, "band_edges_from_the_vacuum_eV": {"r²SCAN+rVV10": {"highest_filled": -6.58, "lowest_empty": -1.76}, "HSE06-D3(BJ)": {"highest_filled": -7.49, "lowest_empty": -1.26}}, "dipole_e_Å": 0.1}, "binding": {"value": {"quantity": "adsorption energy of the whole precursor, which is negative where it binds", "eV": {"r²SCAN+rVV10": -1.18, "HSE06-D3(BJ)": -1.2, "optB88-vdW": -1.33, "rev-vdW-DF2": -1.03}, "agreement": "The slab's 4 methods with dispersion agree on the sign, and span 0.30 eV, or 25% of r²SCAN+rVV10's value."}, "held_by": "bonding of its Mo to an inhibitor's O and hydrogen bonding of its Cl to the face's H", "shortest_distances_Å": {"its Cl to the face's H": 2.55, "its Mo to an inhibitor's O": 2.16}, "height_of_its_Mo_above_the_undisturbed_layer's_highest_heavy_atom_Å": -1.8, "bader_charge_of_the_bound_molecule_e": -0.1}, "reactions": [{"sort": "exchange of its Cl with the face's O–H", "equation": "O–H* + MoCl₅ → O–MoCl₄* + HCl"}, {"sort": "an attack at the O that anchors the inhibitor, with a ligand going to the face's Si", "equation": "[C₄H₇O₂]* + MoCl₅ → Cl* + [C₄H₇O₂]MoCl₄", "outcome": "DFT converged a saddle, which in the learned potential leads from the whole precursor to the products. On the way in between the inhibitors, the potential found no hump that lay above both its own top of the reaction and a level 1.1 eV under the gas.", "values": [{"quantity": "energy of the saddle, from the layer and the gas apart", "eV": {"r²SCAN+rVV10": 0.71, "HSE06-D3(BJ)": 0.79, "optB88-vdW": 0.47, "rev-vdW-DF2": 0.82}, "agreement": "The slab's 4 methods with dispersion agree on the sign, and span 0.35 eV, or 49% of r²SCAN+rVV10's value."}, {"quantity": "barrier, from the bound precursor to the saddle", "eV": {"r²SCAN+rVV10": 1.89, "HSE06-D3(BJ)": 1.98, "optB88-vdW": 1.8, "rev-vdW-DF2": 1.84}, "agreement": "The slab's 4 methods with dispersion span 0.18 eV, or 10% of r²SCAN+rVV10's value."}, {"quantity": "reaction energy with all the products on the surface, from the layer and the gas apart", "eV": {"r²SCAN+rVV10": -0.8, "HSE06-D3(BJ)": -0.79, "optB88-vdW": -1.0, "rev-vdW-DF2": -0.71}, "agreement": "The slab's 4 methods with dispersion agree on the sign, and span 0.29 eV, or 36% of r²SCAN+rVV10's value."}, {"quantity": "reaction energy with its last product in the gas, from the layer and the gas apart", "eV": {"r²SCAN+rVV10": 0.14, "HSE06-D3(BJ)": 0.24, "optB88-vdW": 0.32, "rev-vdW-DF2": 0.14}, "agreement": "The slab's 4 methods with dispersion agree on the sign, and span 0.18 eV, or 129% of r²SCAN+rVV10's value."}], "notes": ["HSE06-D3(BJ)'s values are less sure, since the program warned of the products on the surface and the molecule that leaves (dispersion reference change)."], "states": [{"state": "the reaction's top", "energy_eV": 0.71, "lengths_Å": {"Mo146–O111": 2.3, "Cl147–Si72": 2.28, "Mo146–Cl147": 2.57, "O111–Si72": 2.12}, "height_of_its_Mo_above_the_undisturbed_layer's_highest_heavy_atom_Å": -3.4, "bonded_neighbours_Å": {"Si72": "O90 1.61, O60 1.64, O70 1.66, O111 2.12, Cl147 2.28", "O111": "C110 1.30, Si72 2.12, Mo146 2.30", "Mo146": "O112 2.18, O111 2.30, Cl148 2.28, Cl150 2.28, Cl151 2.29, Cl149 2.30, Cl147 2.57, C110 2.67", "Cl147": "Si72 2.28, Mo146 2.57"}, "bader_charges_e": {"Si72": 3.26, "O111": -1.25, "Mo146": 2.18, "Cl147": -0.63}, "moments_muB": {"cell": 1.0, "Mo146": 0.8}, "gap_eV": {"r²SCAN+rVV10": 0.68, "HSE06-D3(BJ)": 1.83}, "dipole_e_Å": -0.36}, {"state": "the products on the surface", "energy_eV": -0.8, "lengths_Å": {"Mo146–O111": 2.07, "Cl147–Si72": 2.03, "Mo146–Cl147": 4.28, "O111–Si72": 4.75}, "height_of_its_Mo_above_the_undisturbed_layer's_highest_heavy_atom_Å": -2.1, "bonded_neighbours_Å": {"Si72": "O90 1.61, O60 1.61, O70 1.64, Cl147 2.03", "O111": "C110 1.28, Mo146 2.07", "Mo146": "O111 2.07, O112 2.12, Cl151 2.24, Cl150 2.25, Cl148 2.31, Cl149 2.34, C110 2.50", "Cl147": "Si72 2.03"}, "bader_charges_e": {"Si72": 3.28, "O111": -1.14, "Mo146": 2.23, "Cl147": -0.78}, "moments_muB": {"cell": 1.0, "Mo146": 0.8}, "gap_eV": {"r²SCAN+rVV10": 0.71, "HSE06-D3(BJ)": 1.86}, "dipole_e_Å": -0.16}, {"state": "the surface without what leaves", "energy_eV": 0.14, "lengths_Å": {"Cl147–Si72": 2.03}, "bonded_neighbours_Å": {"Si72": "O60 1.61, O90 1.61, O70 1.64, Cl147 2.03", "Cl147": "Si72 2.03"}, "bader_charges_e": {"Si72": 3.28, "Cl147": -0.78}, "gap_eV": {"r²SCAN+rVV10": 5.04, "HSE06-D3(BJ)": 6.45}, "dipole_e_Å": 0.19}]}], "not_searched": ["The clean face's reaction MoCl₅ → MoCl₄* + Cl* wasn't searched here."], "rates": {"celsius": [250, 400, 550], "gas_pressure_Pa": 10, "log10_collisions_with_a_site_per_second": [4.1, 4.1, 4.0], "the_whole_molecule": {"vibrations": "estimated", "entropy_of_adsorption_J_per_mol_K_at_400_C_and_1_bar": -189, "desorption": {"log10_prefactor_per_second_at_400_C": 17.8, "arrhenius_activation_energy_eV_at_400_C": {"r²SCAN+rVV10": 1.13, "rev-vdW-DF2": 0.97, "optB88-vdW": 1.27, "HSE06-D3(BJ)": 1.14}, "log10_rate_constant_per_second": {"r²SCAN+rVV10": [6.9, 9.3, 10.8], "rev-vdW-DF2": [8.4, 10.5, 11.8], "optB88-vdW": [5.5, 8.3, 10.0], "HSE06-D3(BJ)": [6.7, 9.2, 10.8], "spread": [2.9, 2.2, 1.8]}}, "log10_share_of_sites_taken_if_it_did_not_react": {"r²SCAN+rVV10": [-2.7, -5.2, -6.8], "rev-vdW-DF2": [-4.2, -6.4, -7.8], "optB88-vdW": [-1.4, -4.2, -5.9], "HSE06-D3(BJ)": [-2.6, -5.1, -6.7], "spread": [2.8, 2.2, 1.9]}}, "reactions": [{"equation": "O–H* + MoCl₅ → O–MoCl₄* + HCl"}, {"equation": "[C₄H₇O₂]* + MoCl₅ → Cl* + [C₄H₇O₂]MoCl₄, where the inhibitor's group is in square brackets", "vibrations": "estimated", "over_its_transition_state_from_the_bound_molecule": {"log10_prefactor_per_second_at_400_C": 13.2, "log10_rate_constant_per_second": {"r²SCAN+rVV10": [-5.6, -1.4, 1.3], "rev-vdW-DF2": [-5.1, -1.0, 1.6], "optB88-vdW": [-4.7, -0.7, 1.8], "HSE06-D3(BJ)": [-6.4, -2.1, 0.7], "spread": [1.7, 1.4, 1.1]}}, "log10_rate_per_site_per_second_if_it_were_the_only_reaction": {"r²SCAN+rVV10": [-8.3, -6.6, -5.5], "rev-vdW-DF2": [-9.4, -7.4, -6.2], "optB88-vdW": [-6.1, -4.9, -4.1], "HSE06-D3(BJ)": [-9.0, -7.2, -6.0], "spread": [3.3, 2.5, 2.1]}}]}}, "run_times": ["annealing of the layer with the learned potential PET-MAD and D3(BJ), 2 runs (145 to 156 atoms): 395 to 523 s each on 16 vCPUs (AMD EPYC, Intel Xeon).", "search for the precursor's poses on the layer with the learned potential PET-MAD and D3(BJ), 2 runs (151 to 162 atoms): 885 to 1,012 s each on 16 vCPUs (AMD EPYC, Intel Xeon).", "search for the precursor's reaction in the layer with the learned potential PET-MAD and D3(BJ), 4 runs (151 to 162 atoms): 2,278 to 2,870 s each on 16 vCPUs (AMD EPYC, Intel Xeon).", "r²SCAN+rVV10 relaxation of a molecule in the DFT code, with the learned potential PET-MAD choosing the steps, 2 runs (2 to 6 atoms): 15 to 104 s each on 8 vCPUs (AMD EPYC).", "r²SCAN+rVV10 single point of a molecule in the DFT code, with a search for lower electronic states, 2 runs (2 to 6 atoms): 16 to 59 s each on 8 vCPUs (AMD EPYC).", "r²SCAN+rVV10 relaxation, with the learned potential PET-MAD choosing the steps, 24 runs (133 to 162 atoms): 31 to 750 s each on 16 vCPUs (AMD EPYC, Intel Xeon).", "anneals by molecular dynamics, and relaxations with a learned potential, and not DFT, 6 runs (151 to 162 atoms): 107 to 234 s each on one shared H100.", "r²SCAN+rVV10 single point, with a search for lower electronic states, 16 runs (133 to 162 atoms): 87 to 583 s each on 16 vCPUs (AMD EPYC, Intel Xeon).", "r²SCAN+rVV10 search for a saddle in the DFT code, with the learned potential PET-MAD choosing the steps, 7 runs (151 to 162 atoms): 216 to 616 s each on 16 vCPUs (AMD EPYC, Intel Xeon).", "r²SCAN+rVV10 relaxation of a molecule in the DFT code, with the learned potential PET-MAD choosing the steps, 2 runs (18 atoms): 119 to 121 s each on 16 vCPUs (AMD EPYC, Intel Xeon).", "r²SCAN+rVV10 single point of a molecule in the DFT code, with a search for lower electronic states, 2 runs (18 atoms): 44 to 55 s each on 16 vCPUs (AMD EPYC, Intel Xeon).", "rev-vdW-DF2 single point, with a search for lower electronic states, 2 runs (145 to 156 atoms): 45 to 58 s each on 16 vCPUs (AMD EPYC).", "optB88-vdW single point, with a search for lower electronic states, 2 runs (145 to 156 atoms): 107 to 507 s each on 16 vCPUs (Intel Xeon).", "HSE06-D3(BJ) single point, with a search for lower electronic states, 2 runs (145 to 156 atoms): 523 to 567 s each on 16 vCPUs (Intel Xeon).", "rev-vdW-DF2 single point of a molecule in the DFT code, with a search for lower electronic states, 2 runs (2 to 6 atoms): 15 to 35 s each on 8 vCPUs (AMD EPYC).", "optB88-vdW single point of a molecule in the DFT code, with a search for lower electronic states, 2 runs (2 to 6 atoms): 11 to 36 s each on 8 vCPUs (AMD EPYC).", "HSE06-D3(BJ) single point of a molecule in the DFT code, with a search for lower electronic states (6 atoms): 16 s on one H200.", "HSE06-D3(BJ) single point of a molecule in the DFT code, with a search for lower electronic states (2 atoms): 14 s on 8 vCPUs (AMD EPYC).", "rev-vdW-DF2 single point of a molecule in the DFT code, with a search for lower electronic states, 2 runs (18 atoms): 76 to 89 s each on 16 vCPUs (Intel Xeon).", "optB88-vdW single point of a molecule in the DFT code, with a search for lower electronic states, 2 runs (18 atoms): 32 to 60 s each on 16 vCPUs (AMD EPYC, Intel Xeon).", "HSE06-D3(BJ) single point of a molecule in the DFT code, with a search for lower electronic states, 2 runs (18 atoms): 37 to 41 s each on 16 vCPUs (AMD EPYC).", "rev-vdW-DF2 single points on 7 structures in the DFT code, with a search for lower electronic states, 2 runs (151 to 162 atoms): 859 to 1,086 s each on 16 vCPUs (AMD EPYC, Intel Xeon).", "optB88-vdW single points on 7 structures in the DFT code, with a search for lower electronic states, 2 runs (151 to 162 atoms): 649 to 1,620 s each on 16 vCPUs (AMD EPYC, Intel Xeon).", "HSE06-D3(BJ) single points on 7 structures in the DFT code, with a search for lower electronic states, 2 runs (151 to 162 atoms): 3,599 to 8,974 s each on 16 vCPUs (AMD EPYC, Intel Xeon).", "r²SCAN+rVV10 force constants by finite differences in the DFT code, 4 runs (145 to 162 atoms): 675 to 4,041 s each on 16 vCPUs (AMD EPYC, Intel Xeon).", "r²SCAN+rVV10 force constants by finite differences in the DFT code (6 atoms): 446 s on 8 vCPUs (AMD EPYC)."]}